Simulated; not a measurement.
{"formula": "Ba2CaUO6", "space_group": "P2_1/c", "property": "elastic stiffness", "method": {"name": "r²SCAN, from the stresses under strains of about 1% with the atoms relaxed, at 0 K", "program": "dft", "known_error": "In our tests of r²SCAN on semiconductors and insulators without moments, the bulk modulus was typically 6% from the measured one (167 crystals), and the shear modulus 4%, mostly too high (57)."}, "notes": ["The constants are the independent ones, in Voigt's notation, with x along a and y in the plane of a and b.", "The first three moduli are a polycrystal's, as Hill's means of Reuss's and Voigt's bounds, and they give the sound speeds and the Debye temperature. The hydrostatic bulk modulus is a single crystal's, in the limit of zero pressure. The minimum conductivity is Cahill's estimate of what vibrations alone would carry in the same solid fully disordered, at high temperature, and isn't the crystal's.", "An elastically stable crystal can still have unstable vibrations.", "The values leave out spin–orbit coupling.", "The remaining notes are on the crystal's structure and ground state.", "Where empty 5f levels set the gap, that in r²SCAN can be far narrower than a hybrid functional's, and we haven't tested it against measurement.", "With spin–orbit coupling a gap in r²SCAN is usually too narrow, so it needn't be nearer the real one than the gap without."], "values": {"bulk_modulus_GPa": 104, "shear_modulus_GPa": 45.3, "young_modulus_GPa": 119, "poisson_ratio": 0.31, "elastically_stable": true, "elastic_constants_GPa": {"C11": 176, "C12": 78.0, "C13": 83.7, "C22": 159, "C23": 60.3, "C33": 162, "C44": 44.6, "C55": 50.8, "C66": 41.4, "C15": 0.3, "C25": 3.3, "C35": -4.6, "C46": 2.7}, "density_g_per_cm3": 6.58, "hydrostatic_bulk_modulus_GPa": 103, "bulk_modulus_bounds_GPa": [103, 104], "shear_modulus_bounds_GPa": [45.0, 45.7], "universal_anisotropy_index": 0.08, "bulk_over_shear_modulus": 2.29, "young_moduli_along_x_y_z_GPa": [116, 119, 117], "linear_compressibilities_along_x_y_z_per_TPa": [2.3, 3.81, 3.56], "longitudinal_sound_speed_km_per_s": 5.0, "transverse_sound_speed_km_per_s": 2.63, "mean_sound_speed_km_per_s": 2.94, "debye_temperature_K": 344, "minimum_lattice_thermal_conductivity_W_per_m_K": 0.88}, "structure": {"cell": {"a": 6.17, "b": 6.131, "c": 10.623, "beta": 125.37}, "sites": [["Ba", "4e", 0.2552, 0.0179, 0.7496], ["Ca", "2a", 0, 0, 0], ["U", "2d", 0.5, 0, 0.5], ["O", "4e", 0.1937, 0.012, 0.2649], ["O", "4e", 0.2792, 0.7141, 0.0367], ["O", "4e", 0.3271, 0.2402, 0.0396]], "relaxed_in": "r²SCAN", "starting_structure": "a calculated one from the Materials Project"}, "ground_state": {"method": "r²SCAN", "program": "dft", "energy_above_hull_meV_per_atom": 0, "magnetic_order": "none"}, "run_times": {"this_property": ["r²SCAN relaxation in a fixed cell for the elastic constants, 5 runs (20 atoms, 60 k-points): from 41 s (1 step) to 1.8 min (5 steps) on 4 vCPUs (Intel Xeon), summing to 7.5 min.", "r²SCAN relaxation in a fixed cell for the elastic constants, 2 runs (20 atoms, 60 k-points): 55 s (9 steps) and 2.3 min (7 steps) on 16 vCPUs.", "r²SCAN relaxation in a fixed cell for the elastic constants, 2 runs (20 atoms, 60 k-points): 16 s (6 steps) and 17 s (7 steps) on one H100 GPU.", "Together these used 82 vCPU-minutes and 33 s of an H100."]}}